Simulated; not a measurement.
{"formula": "MoPd6Sn", "space_group": "P4/mmm", "property": "optical response and colour of a metal", "method": {"name": "r²SCAN", "program": "dft", "known_error": "In our tests on 21 metals, its reflectance near 633 nm missed the measured one by 4 percentage points in the median, but by 19 to 28 in copper, TiN and AuAl₂, and in an earlier test by 38 in VN."}, "notes": ["The spectrum is that of independent particles, without local fields or spin–orbit coupling. The free electrons' damping isn't calculated, but taken as 0.1 eV. The transitions between bands are smeared by 0.1 eV, and their lifetimes, which would smooth peaks and dips, are left out.", "A reflectance is a flat surface's at normal incidence, and the colour is that of its mirror reflection in daylight. They and ε are means over polarisations. The film is free-standing and has that mean ε, and the sunlight is AM1.5G. The sphere is far smaller than the wavelength, and a value for a range is a mean over photon energy.", "These are the figures of the magnetic order that is given, and can change much with that order. The plasma energy and colour can be far off if the moments are false.", "The lowest plasmon is taken as the first energy at which ε₁ rises through zero with an ε₂ under 2, or under 5 if that zero is sharp.", "The remaining notes are on the crystal's structure and ground state.", "r²SCAN can give a metal moments that are too large, or that the real one lacks, and can choose the wrong order."], "values": {"unscreened_plasma_energy_of_free_electrons_eV": 3.59, "least_unscreened_plasma_energy_over_polarisations_eV": 3.41, "polarisation_of_plasmon_and_onset": "none, as they are those of the mean ε", "lowest_plasmon_eV": null, "interband_onset_eV": null, "reflectance_percent": {"450 nm": 62, "550 nm": 67, "633 nm": 64, "650 nm": 63}, "permittivity_at_633_nm": {"ε1": -1.5, "ε2": 38}, "interband_ε2": {"0.5 eV": 57, "0.75 eV": 48, "1 eV": 55, "1.25 eV": 40, "1.5 eV": 37, "2 eV": 38, "3 eV": 17, "5 eV": 6.2}, "plasmonic_quality_−ε1/ε2_at_633_nm": 0.04, "colour_CIELAB": {"L*": 85, "a*": -2, "b*": 4, "C*": 4}, "sunlight_absorbed_by_an_opaque_piece_percent": 36, "daylight_through_a_10_nm_film_percent": 13, "width_of_hyperbolic_range_eV": 0.0, "absorption_of_a_small_sphere_in_water_um2_per_um3": {"400 to 700 nm": 11, "700 to 1350 nm": 3.3}, "mean_interband_ε2_from_800_to_2500_nm": 46}, "structure": {"cell": {"a": 3.952, "c": 7.948}, "sites": [["Mo", "1a", 0, 0, 0], ["Pd", "1c", 0.5, 0.5, 0], ["Pd", "1d", 0.5, 0.5, 0.5], ["Pd", "4i", 0, 0.5, 0.2406], ["Sn", "1b", 0, 0, 0.5]], "relaxed_in": "r²SCAN", "starting_structure": "a calculated one from the Alexandria database"}, "ground_state": {"method": "r²SCAN", "program": "dft", "energy_above_hull_meV_per_atom": 66, "magnetic_order": "ferromagnetic"}, "notes_on_the_results": {"notes": ["The free electrons' plasma energy is 3.59 eV (3.7 across c and 3.4 along c). The mean ε₁ first rises through zero at 0.63 eV, but with an ε₂ of 49 that is too damped to count as a plasmon. The mean ε has no plasmon up to 24 eV.", "The mean ε₂ of the transitions between bands is already over 1 at 0.3 eV, the lowest energy that is looked at, so no onset is given.", "The absorption of a small sphere of it in water has no strong, clear peak between 0.5 and 5 eV, but rises to 86 μm² per μm³ by 5 eV. The sphere's plasmon needs ε₁ near −3.5 and a small ε₂.", "From 1.02 eV to 1.47 eV, ε₁ is negative for one polarisation and positive for another, and that is the widest of several such stretches. But to count as hyperbolic it has to be larger in size than ε₂ in both, and no such range is 0.05 eV wide. Within that stretch it comes nearest at 1.20 eV, where ε is −5.7 + 48i across c and 14 + 35i along c."]}, "run_times": {"this_property": ["r²SCAN single point with independent-particle optics (8 atoms, 784 k-points, 196-point k-mesh for the optics, 144 bands, k·p interpolation between the k-points, spin-polarised): 5.0 min on 4 vCPUs (Intel Xeon)."]}}